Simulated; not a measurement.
{"formula": "LuOs2Si2", "space_group": "I4/mmm", "property": "electric field gradients and quadrupole couplings", "method": {"name": "r²SCAN", "program": "dft", "known_error": "These runs use's own PAW data, which differ from the ground state's."}, "notes": ["The gradients are for atoms at rest. Vzz is the tensor's principal value of largest size. A coupling is the size of eQVzz/h, for the isotope's tabulated quadrupole moment Q (Stone, IAEA, INDC(NDS)-0833, 2021).", "Spin–orbit coupling is left out, which can move the gradients at and beside Lu and Os. In our tests it moved some heavy elements' by next to nothing, and Bi's in Bi₂Se₃ by over half.", "We haven't compared a gradient at Os with measurement, so the known error doesn't cover it."], "caution": "Some of these results are doubtful; see the notes after them.", "values": {"sites": {"Lu": {"Vzz_1e21_V_per_m2": -21.8, "asymmetry": 0.0, "isotope": "175Lu", "quadrupole_coupling_size_MHz": 1842, "highest_NQR_line_MHz": 395}, "Os": {"Vzz_1e21_V_per_m2": 18.0, "asymmetry": 0.0, "Vzz_axis": "along c", "isotope": "189Os", "quadrupole_coupling_size_MHz": 374, "highest_NQR_line_MHz": 187}, "Si": {"Vzz_1e21_V_per_m2": 1.2, "asymmetry": 0.0}}}, "structure": {"cell": {"a": 4.141, "c": 9.49}, "sites": [["Lu", "2a", 0, 0, 0], ["Os", "4d", 0, 0.5, 0.25], ["Si", "4e", 0, 0, 0.3725]], "relaxed_in": "r²SCAN", "starting_structure": "a calculated one from the Materials Project"}, "ground_state": {"method": "r²SCAN", "program": "dft", "energy_above_hull_meV_per_atom": 0, "magnetic_order": "none"}, "notes_on_the_results": {"notes": ["By Löwdin's projections in the DFT code, Os's d orbitals hold 7.28 electrons, and dxy + dx²−y² − (dxz + dyz)/2 − dz² is −0.18, with z along the axis of Vzz. These counts move charge from anions to cations, so they compare only between sites with like neighbours, and to about 0.03 electron. A positive imbalance makes Vzz more positive, but uneven p orbitals, which aren't counted, often outweigh it.", "At Lu and Si, a coarser mesh of k-points may change the gradient by up to a quarter, or by 0.04 × 10²¹ V/m² where it is small."]}, "run_times": {"this_property": ["r²SCAN single point with electric field gradients (5 atoms, 4,800 k-points): 25 s on 4 vCPUs (Intel Xeon).", "r²SCAN single point with electric field gradients on a coarser k-mesh as a check (5 atoms, 2,304 k-points): 34 s on 4 vCPUs (Intel Xeon).", "r²SCAN single point (5 atoms, 1,152 k-points): 13 s on 4 vCPUs (AMD EPYC).", "Together these used 4.8 vCPU-minutes."]}}